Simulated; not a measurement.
{"formula": "BaPd2Al", "space_group": "P6_3/mmc", "property": "relaxed structure and formation energy", "method": {"name": "r²SCAN", "program": "dft", "known_error": "On alloys and other crystals with few anions or none in our tests, it missed measured formation enthalpies by 0.05 eV per atom and volumes by 1.5% on average. Its competing phases and elements may have used any of our builds. Put on one zero, their energies agreed within 0.13 meV per atom in nine of ten, but about one magnetic run in fifty ended in another state."}, "notes": ["A learned potential took the relaxation's first steps, and DFT finished it. No distortion of lower symmetry was looked for, except any that an order of spins or orbitals brings, so the crystal may be unstable against one.", "The hull is built from a list of measured and predicted phases of these elements, in the same method. Most of those were relaxed by a learned potential and then loosely by DFT, which in a few left the potential's cell as it was.", "In our tests the cohesive energies of 22 transition metals missed by 0.4 eV per atom on average, and a compound carries its elements' errors in proportion.", "The states at the Fermi level are averaged over about 0.1 eV.", "The formation energy is relative to bcc Ba, fcc Pd (ferromagnetic in r²SCAN, unlike the real metal; the moments lower that metal by about 10 meV per Pd atom) and fcc Al."], "structure": {"cell": {"a": 4.398, "c": 11.388}, "sites": [["Ba", "2c", "1/3", "2/3", 0.25], ["Pd", "4f", "1/3", "2/3", 0.5458], ["Al", "2a", 0, 0, 0]], "relaxed_in": "r²SCAN", "before_relaxation": {"source": "a calculated one from the Alexandria database", "space_group": "P6_3/mmc", "cell": {"a": 4.415, "c": 11.525}, "sites": [["Ba", "2c", "1/3", "2/3", 0.25], ["Pd", "4f", "1/3", "2/3", 0.5482], ["Al", "2a", 0, 0, 0]]}}, "values": {"formation_energy_eV_per_atom": -0.738, "energy_above_hull_meV_per_atom": 26, "cohesive_energy_eV_per_atom": 4.2, "band_gap_eV": 0.0, "states_at_fermi_level_per_eV_per_atom": 0.46, "unenhanced_sommerfeld_coefficient_mJ_per_K2_per_mol_of_atoms": 1.09, "density_g_per_cm3": 6.57, "volume_Å3_per_atom": 23.84, "magnetic_order": "none", "dimensions_of_bonding": 3, "is_polar": false, "nearest_neighbours_Å": {"Pd–Al": 2.59, "Ba–Pd": 3.37}, "neighbours": {"Ba": "8 Pd (2 at 3.37 and 6 at 3.44 Å) and 6 Al at 3.81 Å", "Pd": "3 Al at 2.59 Å, 3 Pd at 2.74 Å and 4 Ba (1 at 3.37 and 3 at 3.44 Å)", "Al": "6 Pd at 2.59 Å and 6 Ba at 3.81 Å [icosahedron]"}, "lowest_mixture_of_other_formulas": [{"formula": "PdAl", "space_group": "P2_13", "share_of_atoms": 0.5, "formation_energy_eV_per_atom": -0.926, "structure_is_from": "the Materials Project"}, {"formula": "BaPd", "space_group": "P6_3/mmc", "share_of_atoms": 0.5, "formation_energy_eV_per_atom": -0.589, "structure_is_from": "the Materials Project"}], "energy_above_that_mixture_meV_per_atom": 19}, "notes_on_the_results": {"notes": ["The crystal lies 26 meV per atom above another structure of this formula, one from OQMD in space group Pmmn. That structure has a formation energy of −0.765 eV per atom and 23.9 Å³ per atom, and is listed with 8 atoms in its primitive cell. On its own mesh of k-points, that structure's gap is zero in r²SCAN.", "No lower state came from starting with parallel spins."]}, "run_times": {"relaxation_and_ground_state": ["The learned potential PET-MAD, first guess at the structure, which DFT may not use (8 atoms): 12 s on 4 vCPUs (AMD EPYC).", "r²SCAN single point, 5 runs (8 atoms): from 9 s (192 k-points, light settings) to 18 s (605 k-points) on 4 vCPUs (Intel Xeon), summing to 62 s.", "r²SCAN relaxation (8 atoms, 324 k-points, 5 steps): 28 s on 4 vCPUs (Intel Xeon).", "r²SCAN single point with band energies (8 atoms, 324 k-points, bands at 120 k-points): 40 s on 4 vCPUs (Intel Xeon).", "Together these used 9.5 vCPU-minutes."]}}